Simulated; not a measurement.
{"formula": "Ag2ZnSiO4", "space_group": "Pc", "property": "surface energy and band edges", "of": {"face": "(0 1 1)", "terminations": ["Ag, with O at 0.34 Å beneath it as cut", "Ag, with ZnO at 0.56 Å beneath it as cut"]}, "method": {"name": "r²SCAN on a slab", "program": "dft"}, "notes": ["The cut breaks 8.3 Ag–O (2.33 to 2.44 Å), 4.1 Ag–Ag (3.17 Å) and 4.1 Zn–O (1.94 to 1.96 Å) bonds per nm², for the two new faces together.", "The Ag–Ag pairs were taken for bonds by their distances alone. Here those atoms are at most weakly bonded to each other, so those pairs are better read as contacts.", "The slab's two sides differ, so its energy and stress are their means, and any pair of numbers is in the order of the terminations.", "The slab is bare and stoichiometric. A learned potential (PET-OMat) chose its cut.", "The remaining notes are on the crystal's structure and ground state.", "r²SCAN puts Cu's and Ag's filled d levels too high, so such a compound's gap is typically 0.8 to 1.5 eV too narrow, and can close."], "caution": "Some of these results are doubtful; see the notes after them.", "structure": {"cell": {"a": 5.468, "b": 5.454, "c": 8.779, "beta": 127.53}, "sites": [["Ag", "2a", 0, 0.1992, 0], ["Ag", "2a", 0.2194, 0.2986, 0.7348], ["Zn", "2a", 0.4805, 0.1912, 0.4919], ["Si", "2a", 0.7337, 0.3117, 0.2436], ["O", "2a", 0.0643, 0.2892, 0.2812], ["O", "2a", 0.4735, 0.154, 0.0509], ["O", "2a", 0.6248, 0.4012, 0.7109], ["O", "2a", 0.7683, 0.2069, 0.4305]], "relaxed_in": "r²SCAN", "starting_structure": "a measured one from the Crystallography Open Database", "slab": {"atoms": 80, "thickness_A": 21.5, "surface_cell": {"a": 5.47, "b": 8.84, "gamma": 90.8}}}, "values": {"mean_surface_energy_J_per_m2": null, "ionisation_energy_eV": null, "electron_affinity_eV": null}, "ground_state": {"method": "r²SCAN", "program": "dft", "energy_above_hull_meV_per_atom": 15, "magnetic_order": "none"}, "notes_on_the_results": {"notes": ["As cut, the slab seems to have an electric field inside, from a polar cut or from charge that passes between its sides, and it wasn't relaxed. Another termination of this face needn't have one. Such a field tilts a slab's levels, and makes its energy depend on its thickness. So its figures are unreliable, and none is given as a value."], "on_the_method": {"known_error": "None applies, since it gives no value."}}, "run_times": {"this_property": ["The learned potential PET-OMat, first guess at the structure, which DFT may not use (16 atoms): 7 s on 4 vCPUs (AMD EPYC).", "The learned potential PET-OMat, screening and relaxations of candidate slabs, 3 runs (at most 128 atoms): from 75 s (1 face) to 15 min (14 faces) on 16 vCPUs (AMD EPYC), summing to 18 min.", "r²SCAN relaxation in a fixed cell, 6 runs (cell with vacuum): from 69 s (32 atoms, 9 k-points, 7 steps) to 23 min (160 atoms, 4 k-points, 6 steps) on 16 vCPUs, summing to 39 min.", "r²SCAN single point, 7 runs: from 10 s (16 atoms, 60 k-points) to 39 s (32 atoms, 12 k-points, cell with vacuum) on 4 vCPUs (AMD EPYC), summing to 2.6 min.", "r²SCAN single point, 14 runs: from 8 s (16 atoms, 210 k-points) to 26 min (80 atoms, 70 k-points, cell with vacuum) on 16 vCPUs (AMD EPYC), summing to 55 min.", "r²SCAN single point with band energies, 3 runs (cell with vacuum): from 2.0 min (48 atoms, 30 k-points, bands at 29 k-points) to 44 min (160 atoms, 6 k-points, bands at 17 k-points) on 16 vCPUs (AMD EPYC), summing to 49 min.", "r²SCAN single point with band energies, 2 runs (16 atoms, bands at 1 k-point): 8 s (32 k-points) and 14 s (72 k-points) on 4 vCPUs (AMD EPYC).", "HSE06 single point with band energies (16 atoms, 72 k-points, bands at 3 k-points): 5.3 min on 16 vCPUs (Intel Xeon).", "HSE06 single point, 2 runs (32 atoms, cell with vacuum): 4.9 min (6 k-points) and 5.3 min (9 k-points) on 16 vCPUs (AMD EPYC).", "HSE06 single point (96 atoms, 4 k-points, cell with vacuum): 39 min on 32 vCPUs (AMD EPYC).", "Together these used 68 vCPU-hours.", "These runs were for 4 cuts of its faces together."]}}